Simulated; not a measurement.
{"formula": "C4H6N2O7SSr", "space_group": "P-1", "property": "band gap", "method": {"name": "HSE06, without phonons or spin–orbit coupling, but for the values that name the coupling", "program": "dft"}, "notes": ["Coordinates of k are in the reciprocal axes of the conventional cell."], "values": {"band_gap_eV": 4.42, "gap_type": "indirect, but nearly direct", "valence_top_at": "zone-boundary point k = (0, 0, 0.5)", "conduction_bottom_at": "zone-boundary point k = (0, 0.5, −0.5)", "least_direct_gap_eV": 4.44, "least_direct_gap_at": "Γ", "band_gap_with_spin_orbit_eV": 4.42}, "structure": {"cell": {"a": 7.001, "b": 8.927, "c": 9.056, "alpha": 118.28, "beta": 109.64, "gamma": 93.28}, "sites": [["Sr", "2i", 0.1969, 0.3385, 0.4006], ["C", "2i", 0.0839, 0.8989, 0.2877], ["C", "2i", 0.2287, 0.9931, 0.488], ["C", "2i", 0.2806, 0.7271, 0.5289], ["C", "2i", 0.3258, 0.9194, 0.5929], ["O", "2i", 0.0214, 0.9947, 0.2243], ["O", "2i", 0.0328, 0.605, 0.8583], ["O", "2i", 0.0418, 0.7339, 0.1978], ["O", "2i", 0.1107, 0.66, 0.518], ["O", "2i", 0.2963, 0.1719, 0.1151], ["O", "2i", 0.3777, 0.5443, 0.7644], ["O", "2i", 0.4133, 0.6455, 0.4909], ["N", "2i", 0.2912, 0.1676, 0.5837], ["N", "2i", 0.4609, 0.0392, 0.7632], ["H", "2i", -0.0017, 0.4795, 0.8142], ["H", "2i", 0.0307, 0.6606, 0.9812], ["H", "2i", 0.1805, 0.1144, 0.9906], ["H", "2i", 0.275, 0.5871, 0.8141], ["H", "2i", 0.3574, 0.0786, 0.1213], ["H", "2i", 0.4929, 0.647, 0.8182], ["S", "2i", 0.4596, 0.234, 0.789]], "relaxed_in": "r²SCAN+rVV10", "starting_structure": "a calculated one from the Materials Cloud three-dimensional crystals database, as copied in the data set Massive Atomic Diversity"}, "ground_state": {"method": "r²SCAN+rVV10", "program": "dft", "energy_above_hull_meV_per_atom": 139, "band_gap_eV": 3.41, "magnetic_order": "none"}, "notes_on_the_results": {"notes": ["Spin–orbit coupling doesn't change the gap in r²SCAN on this structure, and so is taken not to change HSE06's."], "on_the_method": {"known_error": "In our tests on crystals other than halides to which it gave 4 to 6 eV, HSE06 missed 14 measured band gaps by 0.4 eV on average, nearly always too narrow, and 28 edges of absorption by as much, either way."}}, "run_times": {"this_property": ["HSE06 single point with band energies (42 atoms, 12 k-points, bands at 7 k-points): 46 s on 16 vCPUs (AMD EPYC).", "r²SCAN single point, 2 runs (42 atoms): 9 s (24 k-points) and 18 s (96 k-points) on 16 vCPUs (AMD EPYC).", "r²SCAN single point with band energies, 2 runs (42 atoms, 24 k-points): 17 s (bands at 55 k-points) and 22 s (bands at 106 k-points) on 16 vCPUs (AMD EPYC).", "r²SCAN+SOC single point with band energies (42 atoms, 24 k-points, with a search for the band edges over many further k-points): 34 s on 16 vCPUs (AMD EPYC).", "Together these used 39 vCPU-minutes.", "Of these, the runs added for a study of the band edges with spin–orbit coupling (methods run: r²SCAN, r²SCAN+SOC) used 27 vCPU-minutes.", "A calculation may also rest on runs that weren't added for it."]}}